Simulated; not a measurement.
{"formula": "C14H14AgN5O2", "space_group": "P2/c", "property": "relaxed structure and formation energy", "method": {"name": "r²SCAN+rVV10", "program": "dft", "known_error": "On molecular and organic crystals with hydrogen in our tests, none with a Hubbard U, it put 14 formation energies 0.1 eV per atom below their measured enthalpies, and made volumes 5% too small, on average. Its competing phases and elements may have used any of our builds. Put on one zero, their energies agreed within 0.13 meV per atom in nine of ten, but about one magnetic run in fifty ended in another state."}, "notes": ["The hull is built from a list of measured and predicted phases of these elements, in the same method. Most of those were relaxed by a learned potential and then loosely by DFT, which in a few left the potential's cell as it was.", "In our tests the cohesive energies of 22 transition metals missed by 0.4 eV per atom on average, and a compound carries its elements' errors in proportion.", "The formation energy leaves out zero-point energy, which matters with so much hydrogen.", "An organic compound can lie far above the hull and still keep, since its bonds change only over high barriers.", "The groups are judged by their atoms' distances, and leave out bonds to metals.", "A label such as C1 counts that element's sites, in the structure's order.", "The formation energy is relative to fcc Ag, graphite, O₂ molecules, N₂ molecules and H₂ molecules.", "Our list of phases has no other structure of this formula, so none was compared.", "r²SCAN+rVV10 puts Cu's and Ag's filled d levels too high, so such a compound's gap is typically 0.6 to 1.1 eV too narrow, and can close."], "values": {"formation_energy_eV_per_atom": 0.0, "energy_above_hull_meV_per_atom": 332, "cohesive_energy_eV_per_atom": 4.82, "band_gap_eV": 1.44, "gap_is_direct": false, "least_direct_gap_eV": 1.47, "density_g_per_cm3": 1.86, "volume_Å3_per_atom": 9.75, "magnetic_order": "none", "covalent_groups_of_non_metals_per_formula_unit": {"C14H14N4": 1, "NO2": 1}, "dimensions_of_bonding": 1, "is_polar": false, "nearest_neighbours_Å": {"C–H": 1.08, "O–N": 1.25, "C–N": 1.3, "C–C": 1.38, "Ag–N": 2.21}, "neighbours": {"Ag": "2 N at 2.21 Å (144° apart) and 2 O at 2.52 Å [AgN₂O₂, with angles of 50, 89, 125 and 144°; 1 more N at 2.96 Å]", "C1": "3 H (1 at 1.09 and 2 at 1.10 Å) and 1 C at 1.49 Å", "C2": "1 N at 1.30 Å and 2 C at 1.47 and 1.49 Å", "C3 and C6": "1 H at 1.08 Å, 1 N at 1.34 Å and 1 C at 1.38 Å (N–C–C 123°)", "C4": "3 C (2 at 1.40 and 1 at 1.47 Å)", "C5 and C7": "1 H at 1.08 Å and 2 C at 1.38 to 1.40 Å (C–C–C 120°)", "O": "1 N at 1.25 Å and 1 Ag at 2.52 Å (N–O–Ag 97°)", "N1": "2 O at 1.25 Å (116° apart)", "N2": "1 C at 1.30 Å and 1 N at 1.37 Å (C–N–N 115°)", "N3": "2 C at 1.34 Å (118° apart) and 1 Ag at 2.21 Å", "H1, H2, H3, H4, H5, H6 and H7": "1 C at 1.08 to 1.10 Å"}, "lowest_mixture_of_other_formulas": [{"formula": "C", "share_of_atoms": 0.354}, {"formula": "NH4CH2O2N", "space_group": "Ibam", "share_of_atoms": 0.306, "formation_energy_eV_per_atom": -0.731, "structure_is_from": "the Materials Project"}, {"formula": "NH3", "space_group": "P2_13", "share_of_atoms": 0.278, "formation_energy_eV_per_atom": -0.365, "structure_is_from": "the Materials Project"}, {"formula": "C3H6N6", "space_group": "P2_1/c", "share_of_atoms": 0.035, "formation_energy_eV_per_atom": -0.23}, {"formula": "Ag", "share_of_atoms": 0.028}], "energy_above_that_mixture_meV_per_atom": 332}, "structure": {"cell": {"a": 4.799, "b": 7.219, "c": 20.662, "beta": 101.38}, "sites": [["Ag", "2e", 0, 0.1889, 0.25], ["C", "4g", 0.1782, 0.2988, 0.9593], ["C", "4g", 0.1965, 0.0951, 0.9484], ["C", "4g", 0.3178, 0.0859, 0.6739], ["C", "4g", 0.3681, 0.0289, 0.9013], ["C", "4g", 0.3985, 0.16, 0.389], ["C", "4g", 0.4251, 0.2154, 0.1529], ["C", "4g", 0.4893, 0.1529, 0.6326], ["O", "4g", 0.011, 0.494, 0.8018], ["N", "2e", 0, 0.5985, 0.25], ["N", "4g", 0.0783, 0.0326, 0.478], ["N", "4g", 0.2816, 0.0952, 0.1835], ["H", "4g", 0.046, 0.3272, 0.9952], ["H", "4g", 0.0944, 0.3693, 0.9126], ["H", "4g", 0.2022, 0.1798, 0.6999], ["H", "4g", 0.2851, 0.2621, 0.4121], ["H", "4g", 0.3921, 0.3535, 0.9776], ["H", "4g", 0.3938, 0.3608, 0.1626], ["H", "4g", 0.4911, 0.3012, 0.8726]], "relaxed_in": "r²SCAN+rVV10", "before_relaxation": {"source": "a measured one from the Crystallography Open Database", "space_group": "P2/c", "cell": {"a": 4.864, "b": 7.328, "c": 20.977, "beta": 99.67}, "sites": [["Ag", "2e", 0, 0.1962, 0.25], ["C", "4g", 0.1689, 0.295, 0.9575], ["C", "4g", 0.1939, 0.0928, 0.9479], ["C", "4g", 0.3203, 0.0809, 0.6747], ["C", "4g", 0.3699, 0.0271, 0.9013], ["C", "4g", 0.407, 0.1591, 0.3907], ["C", "4g", 0.418, 0.2146, 0.151], ["C", "4g", 0.4911, 0.1477, 0.6337], ["O", "4g", 0.0233, 0.4937, 0.8009], ["N", "2e", 0, 0.5978, 0.25], ["N", "4g", 0.0813, 0.0334, 0.4779], ["N", "4g", 0.2796, 0.0979, 0.1836], ["H", "4g", 0.0417, 0.3183, 0.9882], ["H", "4g", 0.0958, 0.3528, 0.916], ["H", "4g", 0.227, 0.1659, 0.6978], ["H", "4g", 0.3118, 0.2471, 0.4121], ["H", "4g", 0.3529, 0.3458, 0.9745], ["H", "4g", 0.3942, 0.3418, 0.157], ["H", "4g", 0.4863, 0.2756, 0.8707]]}}, "measured": ["Measured at 123 K: a = 4.864 Å, b = 7.328 Å, c = 20.977 Å and β = 99.67° (Kennedy et al., Acta Crystallographica E, 2011; COD 2231208). The relaxed volume is 4.8% smaller. In the measured cell, the relaxed fractional coordinates put every atom but H within 0.07 Å of its measured place, and every H within 0.20 Å. A measured place of H is often rough, above all where it was found with X-rays, which hardly see H and put it too near the atom that it is bonded to."], "notes_on_the_results": {"notes": ["DFT reaches this structure both by itself and after a learned potential has taken the relaxation's first steps. No distortion of lower symmetry was looked for, except any that an order of spins or orbitals brings, so the crystal may be unstable against one.", "The strongest bonds, judged by their lengths, form chains, and the shortest contact between those is N–H at 2.23 Å. Between atoms other than H it is Ag–C at 3.08 Å.", "No moments survive from a start with parallel spins.", "The band gap is indirect, from the zone-boundary point k = (0.5, 0.5, 0) to the zone-boundary point k = (0, 0.5, 0). The least direct gap lies at the zone-boundary point k = (0, 0.5, 0). Here k is in the reciprocal axes of the conventional cell."]}, "run_times": {"relaxation_and_ground_state": ["The learned potential PET-MAD, first guess at the structure, which DFT may not use (72 atoms): 55 s on 4 vCPUs (AMD EPYC).", "r²SCAN+rVV10 single point, 2 runs (72 atoms, spin-polarised): 19 s (15 k-points) and 20 s (18 k-points) on 16 vCPUs (AMD EPYC).", "r²SCAN+rVV10 relaxation, 4 runs (72 atoms): from 11 s (18 k-points, 2 steps) to 54 s (15 k-points, 18 steps) on 16 vCPUs (AMD EPYC), summing to 2.1 min.", "r²SCAN+rVV10 single point with band energies, 2 runs (72 atoms, 18 k-points): 21 s (bands at 39 k-points) and 26 s (bands at 58 k-points) on 16 vCPUs (AMD EPYC).", "Together these used 60 vCPU-minutes."]}}